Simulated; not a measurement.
{"title": "A matched pair for the selective deposition of HfO₂: HfCl₄, with pyridine as the inhibitor, on oxidised Mo and on SiO₂", "precursor": "HfCl₄ [hafnium tetrachloride]", "inhibitor": "pyridine", "co-reactant": "H₂O [water]", "series": ["Selective deposition: HfCl₄ [hafnium tetrachloride], after pyridine, on two surfaces. The first is each member in turn, and the second is amorphous SiO₂ with 4.1 OH per nm²", "Selective deposition: HfCl₄ [hafnium tetrachloride], after each inhibitor, on two surfaces. The first is amorphous MoO₃ with 4.1 OH per nm² (a model of molybdenum's native oxide), and the second is amorphous SiO₂ with 4.1 OH per nm²"], "method": "Plane-wave PAW DFT, on periodic slabs. Learned potentials quenched any glass and proposed the poses and paths, and r²SCAN+rVV10 refined the lowest, so it gives the structures, bond lengths and charges. The other functionals' energies are single points on those structures, with hybrids only where the slab has a gap. A lower pose or path may exist, and only a few sorts of first reaction were searched. On a layer those were up to three sorts at what is left of the surface, and one attack on the inhibitor.", "known_errors": "Such calculations failed our test of whether they predict a measured selectivity. A kinetic rule, which we fixed beforehand, turned their energies into a call of growth on one surface, on the other, or with no selectivity. It was right for 22 of 50 published cases (44%), where always saying “no selectivity” is right for 25. Of the 25 selective cases it got 6 and had 3 backwards, and it called 9 of the other 25 selective. Where all the functionals agreed it was right for 19 of 38. On 24 further cases it got 11, as does that same guess. This tests the slabs, the energies and that rule together, and says nothing of any one energy's accuracy. The simpler comparisons of rates that are given here weren't tested themselves, and neither they nor the methods' agreement should be read as a forecast of whether or where a film grows. Each surface is one small, ideal patch, which is taken to stay as it is. A rate is that of the most reactive site that was found, however scarce, so a face with few such sites can seem as reactive as one with many. Steps, grain boundaries, dirt, later reactions, the precursor's decomposition in the gas and the growth of nuclei are left out, so a ratio of first steps' rates isn't a film's selectivity. This method's transition states missed our check against measurements: r²SCAN+rVV10 put 18 of 19, mostly of small molecules on silicon and metals, lower against the gas than experiments do, and was off by 0.38 eV on average (76% of their mean size, or 3.7 decades in a rate at 250 °C), and rev-vdW-DF2 by 0.30 eV (59%). A second check judged r²SCAN+rVV10's mean errors by pass marks that we fixed beforehand. Its measurements are mostly of small molecules, and its desorptions mostly of weakly bound ones, near 200 K. The 55 free-energy barriers to desorption from metals were 22% off, mostly too high, which passes, but is no better than guessing one value for all (rev-vdW-DF2 was 30% off, mostly too low, and misses). Without Au and Ag r²SCAN+rVV10's error is 32%, which would miss. The 31 on bare oxides and graphite were 18% off, which passes (rev-vdW-DF2 was 29% off, and misses). The 20 prefactors of desorption were 1.5 decades off, mostly too high, which only just passes, but is no better than guessing one value for all. The 16 free-energy barriers to a first reaction on metals were 26% off, mostly too low, which misses (rev-vdW-DF2 was 26% off, mostly too low, and misses). The 14 free-energy barriers to a layer's decomposition on metals were 51% off, mostly too high, which misses, and is no better than guessing one value for all (rev-vdW-DF2 was 50% off, and misses). The worst was four times too high, in a perfect layer that left its fragments no free site, and 3 more layers gave no value. The 10 chances that a precursor reacts at a collision were 4.2 decades off, too high in 8, which misses, and is no better than guessing one value for all (rev-vdW-DF2 was 4.0 decades off, too high in 8, and misses). About half of those references are our estimates from the dose that saturates a face, whereas the calculation is for its best site. The 12 chances that H₂ or CH₄ reacts at a collision with a metal were 1.6 decades off, too high in 12, which passes (rev-vdW-DF2 was 1.0 decades off, too high in 10, and passes). The 43 full layers' densities were 27% off, which misses. On metals the outcome was right for 42 of 43 molecules that react on heating, and 18 of 27 that leave whole, which misses. Another 5 of its slowest cases hadn't ended. No rate was checked for a precursor of Mo, Ru or Hf, on a native oxide, or for any precursor on a layer. The SiO₂ slab isn't in its lowest form. The values here count from the slab as it was prepared, unless they say otherwise.", "definitions": "Energies are electronic ones, in eV, with no zero-point term. A binding energy, a top and a reaction energy count from the surface and the molecule apart, and are negative where they lie lower. A reaction's top is its highest saddle, or what stands in for one, and its products may lie higher still. Its barrier is that top above the whole molecule's bound state, as it's given. No barrier was searched between that state and the gas or a path's start, so the desorption barrier is taken as the binding's size. A reaction's values are those of the site where its path was followed, and its product may lie lower at another. A table of the fastest reaction's rates takes each method's own fastest at each temperature. But on a layer each reaction's way in from the gas was followed too, and gives the top where it's the harder step. A layer's loss counts from the intact layer, with any co-reactant apart. It's that of one of the better-held molecules, so a weaker one may go sooner, and the last ones later. A method that has no value for it is given r²SCAN+rVV10's in the fates. Those and the uptakes are a freshly dosed layer's, before any co-reactant. A star marks what is bound to the surface, and ·H a molecule or ligand that has taken up a hydrogen.", "rates": {"about": "Rates are by transition-state theory, from each named method's energies on r²SCAN+rVV10's structures, with a value for each temperature. The spread is the range of the methods' logarithms. rev-vdW-DF2 and optB88-vdW are close kin, so their agreement shows little. Gases are ideal, with their translation, rigid rotation, symmetry number and spin. Calculated vibrations are r²SCAN+rVV10's harmonic ones, of the whole molecule and of the surface's light atoms that it engages. A small imaginary one counts as real, and any under 50 cm⁻¹ is raised to that. Vibrations from the clean face are r²SCAN+rVV10's harmonic ones for the same sort of state without the inhibitor, so they leave out any entropy that crowding takes. Estimated vibrations come from a rule of ours, which turns a gas's rigid motions into soft vibrations and is fitted to calculated ones, so their prefactors are only typical ones. On 919 calculated states, most of them outside that fit, it misses the free energy's thermal part by 12% on average (about 13-fold in a rate at 280 °C), and by far more with bulky ligands, so it's shifted to match a like calculated state where there is one. Every site is taken to cover 0.2 nm², to match the calculated one, to ignore its neighbours and to trap each molecule that strikes it while it's empty. Desorption follows from that by detailed balance. “At once” marks a constant over kT/h, about 10¹³ s⁻¹, where this theory fails and no spread is given. A reaction's rate is how fast an unreacted site is converted for good, if that were its only reaction. A product can fall back until its by-product leaves, or until a further step uses it up, which is assumed to take a second. Only the time that a site spends unreacted is counted, so a rate can exceed that step's. A reaction with no barrier, whose product lies below the bound molecule, is taken straight from the gas, with no wait as that molecule, so its rate is an upper limit. A layer's group that leaves as a molecule counts as lost only once it's in the gas. The rate includes the wait for a molecule, so it can't exceed the collisions, and methods that all reach that limit may still differ on the barrier. Tunnelling, other conformers and a weakly bound molecule's free gliding are left out, so the spread isn't the whole error. These are single steps on an ideal face, and not rates of growth.", "celsius": [150, 250, 350], "pressures_Pa": {"precursor": 10, "inhibitor": 100, "co-reactant": 100}}, "surfaces": {"oxidised Mo": {"is": "amorphous MoO₃ with 4.1 OH per nm² (a model of molybdenum's native oxide)", "note": "This is one patch of 1.5 nm² of one glass, whose sites differ from each other and from other patches'. It has a hollow about 5 Å deep. All of its Mo is Mo(VI), where a real native oxide has lower oxides and the metal beneath it, which can take or give electrons.", "slab's_band_edges_from_the_vacuum_eV": {"r²SCAN+rVV10": {"highest_filled": -8.36, "lowest_empty": -6.07}, "HSE06-D3(BJ)": {"highest_filled": -9.15, "lowest_empty": -5.84}}}, "SiO₂": {"is": "amorphous SiO₂ with 4.1 OH per nm²", "note": "This is one patch of 1.5 nm² of one glass, whose sites differ from each other and from other patches'. It has strained small rings, and hollows about 5 Å deep.", "slab's_band_edges_from_the_vacuum_eV": {"r²SCAN+rVV10": {"highest_filled": -8.15, "lowest_empty": -1.93}, "HSE06-D3(BJ)": {"highest_filled": -9.09, "lowest_empty": -1.75}}}}, "precursor_on_the_clean_surfaces": {"oxidised Mo": {"cell": "1.46 nm², 105 atoms before the gas, 1×1 k-points and 540 eV", "doubts": ["Some of these results are doubtful; see the notes after them."], "whole_molecule": {"held_by": "2 bonds between its Hf and the face's O, 1 bond between its Cl and the face's Mo and 2 hydrogen bonds between its Cl and the face's H", "shortest_distances_Å": {"its Hf to the face's O": 2.16, "its Cl to the face's Mo": 2.8, "its Cl to the face's H": 2.08}, "its_most_stretched_bond": "Hf–Cl, by 14%", "bader_charge_of_the_bound_molecule_e": 0.04, "binding_energy_eV": {"r²SCAN+rVV10": -1.42, "rev-vdW-DF2": -1.02, "optB88-vdW": -1.31, "HSE06-D3(BJ)": -1.11, "ωB97M-V": -1.25, "spread": "0.40 eV (28%)"}, "vibrations": "calculated", "desorption": {"log10_prefactor_per_second_at_250_C": 17.4, "log10_rate_constant_per_second": {"r²SCAN+rVV10": [1.6, 4.7, 6.7], "rev-vdW-DF2": [6.3, 8.4, 9.9], "optB88-vdW": [2.9, 5.7, 7.6], "HSE06-D3(BJ)": [5.3, 7.7, 9.2], "ωB97M-V": [3.6, 6.3, 8.1], "spread": [4.7, 3.7, 3.2]}}}, "fastest_reaction_by_r²SCAN+rVV10_at_250_C": {"equation": "O–H* + HfCl₄ → O–HfCl₃* + HCl", "sort": "exchange of its Cl with the face's O–H", "lengths_at_its_top_Å": {"O–H, parting": 1.4, "H–Cl, forming": 1.42, "Hf–O, forming": 2.15}, "desorption_barrier_of_the_by_product_eV": {"r²SCAN+rVV10": 0.61, "rev-vdW-DF2": 0.5, "optB88-vdW": 0.6, "HSE06-D3(BJ)": 0.55, "ωB97M-V": 0.54, "spread": "0.11 eV (18%)"}, "vibrations": "calculated", "log10_prefactor_per_second_at_250_C": 12.7}, "other_reactions": [{"equation": "HfCl₄ → HfCl₃* + Cl*", "doubts": ["Some of these results are doubtful; see the notes after them."], "r²SCAN+rVV10": {"reaction_energy_eV": -1.01}, "notes_on_the_results": {"doubts": ["Its top is a constrained structure, and no saddle.", "At 250 °C its product mostly falls back."]}}], "notes_on_the_results": {"doubts": ["The face has rearranged under the bound molecule, in that 1 of its Mo–O and 1 of its O–H bonds parted. The binding includes that, and no barrier to it was searched for.", "D3's coefficients for Mo switch near these structures, by a step of about 0.18 eV for each such atom, so HSE06-D3(BJ)'s values are less sure."]}}, "SiO₂": {"cell": "1.45 nm², 101 atoms before the gas, 1×1 k-points and 540 eV", "whole_molecule": {"held_by": "2 bonds between its Hf and the face's O and 2 hydrogen bonds between its Cl and the face's H", "shortest_distances_Å": {"its Hf to the face's O": 2.32, "its Cl to the face's H": 2.36}, "its_most_stretched_bond": "Hf–Cl, by 6%", "bader_charge_of_the_bound_molecule_e": -0.04, "binding_energy_eV": {"r²SCAN+rVV10": -1.32, "rev-vdW-DF2": -1.03, "optB88-vdW": -1.28, "HSE06-D3(BJ)": -1.36, "ωB97M-V": -1.44, "spread": "0.41 eV (31%)"}, "vibrations": "calculated", "desorption": {"log10_prefactor_per_second_at_250_C": 17.4, "log10_rate_constant_per_second": {"r²SCAN+rVV10": [3.0, 5.7, 7.6], "rev-vdW-DF2": [6.4, 8.5, 9.9], "optB88-vdW": [3.5, 6.2, 8.0], "HSE06-D3(BJ)": [2.5, 5.4, 7.3], "ωB97M-V": [1.6, 4.6, 6.7], "spread": [4.8, 3.9, 3.2]}}}, "fastest_reaction_by_r²SCAN+rVV10_at_250_C": {"equation": "O–H* + HfCl₄ → O–HfCl₃* + HCl", "sort": "exchange of its Cl with the face's O–H", "lengths_at_its_top_Å": {"O–H, parting": 1.39, "H–Cl, forming": 1.43, "Hf–O, forming": 2.1}, "desorption_barrier_of_the_by_product_eV": {"r²SCAN+rVV10": 0.5, "rev-vdW-DF2": 0.4, "optB88-vdW": 0.49, "HSE06-D3(BJ)": 0.43, "ωB97M-V": 0.49, "spread": "0.10 eV (20%)"}, "vibrations": "calculated", "log10_prefactor_per_second_at_250_C": 12.5}}}, "inhibitor_on_the_clean_surfaces": {"oxidised Mo": {"cell": "1.46 nm², 105 atoms before the gas, 1×1 k-points and 540 eV", "doubts": ["Some of these results are doubtful; see the notes after them."], "whole_molecule": {"held_by": "1 bond between its N and the face's Mo", "shortest_distances_Å": {"its N to the face's Mo": 2.28}, "bader_charge_of_the_bound_molecule_e": 0.19, "binding_energy_eV": {"r²SCAN+rVV10": -0.9, "rev-vdW-DF2": -0.87, "optB88-vdW": -0.99, "HSE06-D3(BJ)": -0.96, "ωB97M-V": -0.91, "spread": "0.12 eV (13%)"}, "vibrations": "calculated", "desorption": {"log10_prefactor_per_second_at_250_C": 17.5, "log10_rate_constant_per_second": {"r²SCAN+rVV10": [8.3, 10.1, 11.3], "rev-vdW-DF2": [8.7, 10.4, 11.5], "optB88-vdW": [7.3, 9.2, 10.6], "HSE06-D3(BJ)": [7.7, 9.6, 10.8], "ωB97M-V": [8.3, 10.0, 11.2], "spread": [1.4, 1.2, 0.9]}}}, "fastest_reaction_by_r²SCAN+rVV10_at_250_C": {"equation": "pyridine → C₅H₅N(H)*, with what it took from the face in brackets", "doubts": ["Some of these results are doubtful; see the notes after them."], "sort": "a reaction in which the face's O–H bond parts", "bader_charge_of_the_gas's_atoms_at_its_end_e": 0.4, "reaction_energy_eV": {"r²SCAN+rVV10": -1.74, "rev-vdW-DF2": -1.64, "optB88-vdW": -1.87, "HSE06-D3(BJ)": -1.76, "ωB97M-V": -1.75, "spread": "0.23 eV (13%)"}, "vibrations": "calculated", "notes_on_the_results": {"doubts": ["No barrier was found on the path to its product. By r²SCAN+rVV10 at 250 °C its product mostly falls back, so its rate rests on the assumed further step, and would be higher if that is quicker."]}}, "other_reactions": [{"equation": "pyridine → C₅H₄N* + H*, by C–H scission", "r²SCAN+rVV10": {"reaction_energy_eV": -1.05}, "notes_on_the_results": {"doubts": ["No path was found."]}}], "notes_on_the_results": {"doubts": ["D3's coefficients for Mo switch near these structures, by a step of about 0.18 eV for each such atom, so HSE06-D3(BJ)'s values are less sure."]}}, "SiO₂": {"cell": "1.45 nm², 101 atoms before the gas, 1×1 k-points and 540 eV", "whole_molecule": {"held_by": "1 hydrogen bond between its N and the face's H", "shortest_distances_Å": {"its N to the face's H": 1.55}, "bader_charge_of_the_bound_molecule_e": 0.1, "binding_energy_eV": {"r²SCAN+rVV10": -1.17, "rev-vdW-DF2": -1.15, "optB88-vdW": -1.32, "HSE06-D3(BJ)": -1.28, "ωB97M-V": -1.12, "spread": "0.20 eV (17%)"}, "vibrations": "calculated", "desorption": {"log10_prefactor_per_second_at_250_C": 16.7, "log10_rate_constant_per_second": {"r²SCAN+rVV10": [3.8, 6.3, 7.9], "rev-vdW-DF2": [4.1, 6.5, 8.1], "optB88-vdW": [2.1, 4.9, 6.8], "HSE06-D3(BJ)": [2.5, 5.3, 7.1], "ωB97M-V": [4.4, 6.7, 8.3], "spread": [2.3, 1.8, 1.5]}}}, "reactions": "None was found, of the sorts that are searched."}}, "inhibitor_layers": {"oxidised Mo": {"form": "a layer of C₅H₄N and H from pyridine, held by C–O bonds (pyridine → C₅H₄N* + H*)", "doubts": ["Some of these results are doubtful; see the notes after them."], "molecules_in_the_cell": 3, "molecules_per_nm2": 2.0, "height_Å": 2.1, "bonds_to_the_face": {"C–O": {"for_each_molecule": 1.0, "mean_Å": 1.28}}, "hydrogen_bonds": {"its N–H to the face's O": {"for_each_molecule": 1.0, "mean_Å": 1.73}}, "share_of_the_face_hidden_from_above": 0.52, "widest_opening_from_above_Å": 6.6, "widest_opening_with_one_missing_Å": 7.9, "face's_protons_left_in_the_cell": {"O–H": 6}, "energy_of_adding_the_first_eV": {"r²SCAN+rVV10": -1.86, "rev-vdW-DF2": -1.65, "optB88-vdW": -1.77, "HSE06-D3(BJ)": -2.21, "spread": "0.56 eV (30%)"}, "notes_on_the_results": {"doubts": ["No path was found to this form, so the layer may not form.", "The layer that we call full hides 52% of the face, not counting the face's own groups, and has an opening 6.6 Å wide. One more molecule can be added, and only our criterion on its energy stops the layer there.", "A proton moved as the first molecule relaxed, so that its energy is that of C₅H₅N, and not quite its equation's.", "Its first molecule's energy is -1.85 eV in r²SCAN+rVV10, where the separate calculation of its reactions on the clean face gave -1.05, at another site or in another pose or cell.", "The relaxation of the cell with 3 molecules stopped with a force of 0.23 eV/Å.", "The program warned of the cell with 3 molecules (changed order).", "The program warned of the cell with 4 molecules (changed order, unconfirmed state).", "The program warned of the layer with a hole (changed order).", "D3's coefficients for Mo switch near these structures, by a step of about 0.18 eV for each such atom, so HSE06-D3(BJ)'s values are less sure."]}}, "SiO₂": {"form": "a layer of whole pyridine molecules (pyridine → pyridine*)", "doubts": ["Some of these results are doubtful; see the notes after them."], "molecules_in_the_cell": 3, "molecules_per_nm2": 2.1, "height_Å": 2.8, "hydrogen_bonds": {"the face's O–H to its N": {"for_each_molecule": 1.0, "mean_Å": 1.63}}, "share_of_the_face_hidden_from_above": 0.55, "widest_opening_from_above_Å": 5.6, "widest_opening_with_one_missing_Å": 5.7, "face's_protons_left_in_the_cell": {"O–H": 6}, "energy_of_adding_the_first_eV": {"r²SCAN+rVV10": -1.17, "rev-vdW-DF2": -1.15, "optB88-vdW": -1.32, "HSE06-D3(BJ)": -1.28, "ωB97M-V": -1.12, "spread": "0.20 eV (17%)"}, "notes_on_the_results": {"doubts": ["By r²SCAN+rVV10 this form wouldn't be taken up in 100 s at 100 Pa and then stay for a second, between 100 and 300 °C, so the layer may not form.", "The layer that we call full hides 55% of the face, not counting the face's own groups, and has an opening 5.6 Å wide. One more molecule can be added, and only our criterion on its energy stops the layer there."]}}}, "precursor_on_a_full_layer": {"oxidised Mo": {"note": "These take the layer as given, though r²SCAN+rVV10 doesn't show it to stay at 150 or 250 or 350 °C.", "cell": "1.46 nm², with 138 atoms in the slab and its layer, 1×1 k-points and a cutoff of 540 eV", "doubts": ["Some of these results are doubtful; see the notes after them."], "not_searched": ["The clean face's reaction HfCl₄ → HfCl₃* + Cl* wasn't searched here."], "whole_molecule": {"held_by": "bonding of its Hf to the face's O and hydrogen bonding of its Cl to the face's H", "shortest_distances_Å": {"its Cl to the face's H": 2.05, "its Hf to the face's O": 1.91}, "height_of_its_Hf_above_the_undisturbed_layer's_highest_heavy_atom_Å": -1.0, "bader_charge_of_the_bound_molecule_e": -0.25, "binding_energy_eV": {"r²SCAN+rVV10": -2.01, "rev-vdW-DF2": -1.83, "optB88-vdW": -2.06, "HSE06-D3(BJ)": -2.21, "spread": "0.38 eV (19%)"}, "vibrations": "estimated", "desorption": {"log10_prefactor_per_second_at_250_C": 17.8, "log10_rate_constant_per_second": {"r²SCAN+rVV10": [-6.2, -1.6, 1.5], "rev-vdW-DF2": [-3.9, 0.2, 3.0], "optB88-vdW": [-6.7, -2.0, 1.2], "HSE06-D3(BJ)": [-8.5, -3.5, -0.1], "spread": [4.6, 3.7, 3.1]}}}, "notes_on_the_results": {"doubts": ["D3's coefficients for Mo switch near these structures, by a step of about 0.18 eV for each such atom, so HSE06-D3(BJ)'s values are less sure."]}}, "SiO₂": "It wasn't calculated, since this layer isn't shown to stay at any of these temperatures, by any of the methods."}, "precursor_on_a_layer_with_one_molecule_missing": {"oxidised Mo": {"note": "These take the layer as given, though r²SCAN+rVV10 doesn't show it to stay at 150 or 250 or 350 °C.", "cell": "1.46 nm², with 127 atoms in the slab and its layer, 1×1 k-points and a cutoff of 540 eV", "doubts": ["Some of these results are doubtful; see the notes after them."], "not_searched": ["The clean face's reaction HfCl₄ → HfCl₃* + Cl* wasn't searched here."], "whole_molecule": {"held_by": "bonding of its Hf to the face's O and hydrogen bonding of its Cl to the face's H", "shortest_distances_Å": {"its Cl to the face's H": 2.06, "its Hf to the face's O": 1.98}, "height_of_its_Hf_above_the_undisturbed_layer's_highest_heavy_atom_Å": -0.2, "bader_charge_of_the_bound_molecule_e": -0.14, "binding_energy_eV": {"r²SCAN+rVV10": -1.78, "rev-vdW-DF2": -1.53, "optB88-vdW": -1.76, "HSE06-D3(BJ)": -1.68, "spread": "0.25 eV (14%)"}, "vibrations": "estimated", "desorption": {"log10_prefactor_per_second_at_250_C": 18.3, "log10_rate_constant_per_second": {"r²SCAN+rVV10": [-2.9, 1.2, 3.9], "rev-vdW-DF2": [0.1, 3.6, 5.9], "optB88-vdW": [-2.6, 1.4, 4.1], "HSE06-D3(BJ)": [-1.7, 2.1, 4.7], "spread": [3.0, 2.4, 2.0]}}}, "notes_on_the_results": {"doubts": ["The precursor binds less strongly here than on the full layer. That layer's pose was tried here too, less the missing molecule, and did worse than there.", "D3's coefficients for Mo switch near these structures, by a step of about 0.18 eV for each such atom, so HSE06-D3(BJ)'s values are less sure."]}}, "SiO₂": "It wasn't calculated, since this layer isn't shown to stay at any of these temperatures, by any of the methods."}, "comparison": {"about": "These are calculated steps on ideal slabs, and no forecast of whether or where a film grows, even where the methods agree. A rule that we built on such steps called 22 of 50 published cases of selective deposition rightly (44%), where always saying “no selectivity” gets 25. What follows comes from the same states as the rates above. The precursor's uptake is how often an empty site gains it for at least a second. Where the bound molecule stays that long, every collision is assumed to count, less any that a calculated saddle before that state turns back. Otherwise it's the collisions times the chance of its likeliest reaction that leaves its central atom there. It has a range where a product can fall back or carry that atom off, or where the whole molecule, if it ignored its neighbours, would fill most sites but leaves within a second, as the further step that uses that state up takes a second or no time. Where r²SCAN+rVV10 has a by-product leave within that second, its calculated exit is the further step, and gives no range. By our own criterion the inhibitor stays where a lone molecule takes the layer's form within 100 s at 100 Pa, and then can't return to the gas within a second. A form that loses an H to a metal, or an acidic one to a bare metallic nitride's N or a metal's adsorbed O (whose hop to the metal is assumed), stays instead unless it's over 0.2 eV uphill in free energy, with that H adsorbed or gone as H₂ at 0.1 Pa, and always where we lack the H's energy. The layer is then taken to be complete, unless heat removes one of its molecules, or takes one over the top of a scission on a metal (other than a β hydrogen's), within a second, which may only thin it, and the precursor then has no rate. Nor has it where a form that wouldn't last crosses such a top, or loses one of two fragments other than H, sooner than it returns to the gas. Otherwise, where no form stays the surface is taken to be clean, though a few molecules may still break there, and where only another form does, whose layer wasn't calculated, the precursor has no rate. A layer is full by our own cut-off on what a further molecule gains, and a missing molecule's site is as it was before the inhibitor came. Further bonds, cross-links and reactions of a molecule's leftover ligands are left out, and only a few sorts of loss were searched. A form that has given off a by-product is assumed not to return, though on a hydroxylated oxide it might, by taking a neighbouring OH's proton.", "the_inhibitor's_fate": {"oxidised Mo": {"note": "These leave out its decomposition, which has no calculated rate."}, "SiO₂": {"r²SCAN+rVV10": ["doesn't stay", "doesn't stay", "doesn't stay"], "rev-vdW-DF2": ["doesn't stay", "doesn't stay", "doesn't stay"], "optB88-vdW": ["doesn't stay", "doesn't stay", "doesn't stay"], "HSE06-D3(BJ)": ["doesn't stay", "doesn't stay", "doesn't stay"], "ωB97M-V": ["doesn't stay", "doesn't stay", "doesn't stay"]}}, "log10_of_the_precursor's_uptake_on_oxidised Mo_over_that_on_SiO₂": {"without the inhibitor": {"r²SCAN+rVV10": [0.0, -0.1, -0.2], "rev-vdW-DF2": [-0.1, 0.0, 0.2], "optB88-vdW": [0.0, 0.0, -0.1], "HSE06-D3(BJ)": [-0.2, -0.4, -0.7], "ωB97M-V": [-0.2, -0.6, -1.1], "spread": [0.2, 0.6, 1.3]}}, "at_250_C": {"the inhibitor": "By r²SCAN+rVV10, on oxidised Mo the inhibitor has no known fate, and on SiO₂ it doesn't stay.", "without the inhibitor": "By r²SCAN+rVV10, on oxidised Mo the precursor is taken up by reacting (O–H* + HfCl₄ → O–HfCl₃* + HCl), at about 10^4 s⁻¹. On SiO₂ the precursor is taken up by reacting (O–H* + HfCl₄ → O–HfCl₃* + HCl), at about 10^4 s⁻¹. Its calculated uptake is within tenfold on the two by all 5 methods. It's over 1 s⁻¹ on both by all 5 methods."}}, "run_times": {"about": "Measured hours of all the calculations that this pair draws on, most of which other records share. A card is a GPU.", "programs": ["dft", "dft", "PET-MAD-S 1.6.0", "dft-python", "simple-dftd3 1.7"], "r²SCAN+rVV10": {"core_hours": 1168.52}, "rev-vdW-DF2": {"core_hours": 51.05}, "optB88-vdW": {"core_hours": 78.32}, "HSE06-D3(BJ)": {"core_hours": 235.24, "card_hours": 0.12}, "ωB97M-V": {"core_hours": 48.37, "card_hours": 0.23}, "searches, and other runs": {"core_hours": 325.06, "card_hours": 0.2}}}